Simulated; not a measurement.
{"film": "amorphous Ga–Zn oxide (Ga:Zn = 1:2)", "defect": "an oxygen vacancy", "method": "Plane-wave PAW DFT in VASP 6.6.1, with the potentials In_d, Ga_d_GW, Zn, O and H, at 450 eV, in a periodic amorphous cell of about 72 metal atoms, made self-consistent at the one k-point (¼, ¼, ¼). Each run begins with a rough one in PBEsol, which in a charged cell gives a BRMIX warning, as it starts from neutral atoms. Every run is a single point at a structure that r²SCAN relaxed in our DFT code, in a cell that a learned potential had quenched. A defect's structure is a minimum from a search about one site. It needn't be the lowest there, nor its charge the stable one. The cell has one defect for about 100 O, and a uniform background cancels any charge. Its O are matched to the perfect film's by the least movement, which also names any vacant site, and a distance from the defect is from the nearest of that site and its H. r²SCAN and LAK are meta-GGAs, and HSE06 is a screened hybrid. A hyperfine coupling, as ESR or ENDOR sees it, is between the cell's one unpaired electron and a nucleus, with the atoms at rest, scalar relativity and no spin–orbit coupling. It has an isotropic (Fermi contact) part and a dipolar one, and its principal values include both. The core's polarisation is included for O, and left out for the metals. The nuclear g-factors are 5.586 for ¹H, −0.758 for ¹⁷O, 1.231 for ¹¹⁵In, 1.344 for ⁶⁹Ga and 0.350 for ⁶⁷Zn, from PySCF's table. An atom's spin is that within its own sphere, so the atoms' spins add up to less than one, and H's small sphere holds only about 37% of a neutral H atom's. The spread is the share of the atoms over which the spin lies, by the participation ratio of their spins' sizes. The pattern's standard deviation is that in field of all the ESR lines together, resolved splittings included, from the couplings of all the cell's In, Ga and H, taken as those isotopes, over all directions, at a g of 2 and in a much greater field. It isn't one line's width, and where one nucleus gives most of it, ESR may see separate lines. In, Ga and Zn count as bonded to O within 2.65, 2.35 and 2.5 Å, and to H within 2.45, 2.2 and 2.25, and H to O within 1.3.", "film's_making": "The film is modelled by 7 cubic, periodic and stoichiometric cells of 156 atoms, with no surface and no hydrogen of their own. A learned potential cooled each from a melt, at 30 K/ps from 1,900 to 700 K, at no pressure. Most compositions were cooled more slowly, but those like this one then tend to crystallise. 1 more of this film's cells was dropped for beginning to crystallise. r²SCAN relaxed the cells to zero pressure, though a cube keeps a shear stress of about 1 GPa, and aged them: it put a vacancy (neutral, and +2) or a proton at each O, or a hydride beside each metal atom, relaxed, undid that and relaxed again, and kept any form that was over 0.04 eV lower with no O–O or metal–metal bond. A wider search can still find lower ones. A sputtered or ALD film isn't made so, and its structure may differ.", "known_errors": "Such a form is almost never the stable one, and many sites have none. Of about 2,100, 99% lay over the mean of the two neighbouring charges in HSE06, and a neutral H atom by 1.7 to 3.2 eV. In eight small radicals in r²SCAN, each element's largest principal values were on average within 3% of those of PySCF with all electrons. In another, whose spin lies in a p orbital of O, r²SCAN's isotropic part there was 50% too large, and HSE06's 4%. At a Zn with spin in its d shell, the core's term that is left out can exceed the isotropic coupling. In six defects' cells in r²SCAN, four k-points moved the largest isotropic coupling by at most 3%, though in three the gap closed, so a larger cell, which wasn't tried, might not hold the electron so. LAK's and HSE06's values are at r²SCAN's structure, and would differ at their own. No second code has repeated a film.", "lab_check": "Against the largest principal values at ten nuclei, of interstitial Zn in ZnSe, H in CaF₂, muonium in MgO and the radicals ZnH, GaO and InO, HSE06's median miss was 5%, with eight within 30%, which passes our bars of 15% and three quarters. r²SCAN's was 5%, and LAK's 6%. But the only Ga and In among them, in GaO and InO, were 46 and 68% too small in HSE06, 30 and 44% in r²SCAN, and 10 and 12% in LAK. We found no measured coupling of a vacancy, or in a film.", "series": "Hyperfine couplings: oxygen vacancies in amorphous Ga–Zn oxide (Ga:Zn = 1:2)", "cell": {"name": "cell 7, site 137", "atoms_with_no_defect": "Ga24 Zn48 O84", "side_Å": 12.62, "film's_density_g/cm³": 5.14}, "charge": "+1", "metals_about_the_vacant_site_in_the_perfect_film": "Zn4", "atoms_within_4_Å_of_the_defect_or_described_below,_by_their_numbers_in_this_cell,_xyz_in_Å": "the vacant site: 0.00 0.00 0.00; Zn 30: 0.69 0.76 1.48; O 148: -0.84 1.76 0.87; Zn 33: -2.14 0.48 -0.06; Zn 49: -0.20 -1.86 1.24; Zn 67: 2.13 0.04 -1.37; O 152: 1.22 -1.50 -2.12; O 101: 0.29 -0.71 2.81; O 124: -0.72 -3.00 -0.35; O 97: 3.12 0.18 0.24; O 142: -2.73 -0.89 -1.31; Zn 66: -1.11 2.97 -0.79; Ga 22: 0.99 -3.06 -1.11; O 77: -2.60 1.88 -1.41; O 85: 1.69 -3.14 0.64; O 151: 2.12 1.69 2.46; O 72: -3.46 -0.53 1.26; O 73: 2.55 1.64 -2.28; Zn 45: -2.20 -2.67 -1.64; Zn 28: -0.42 -1.41 -3.62; O 129: 0.01 3.16 -2.39; Ga 10: 3.38 1.84 1.00; O 119: -1.54 -2.83 2.37; Ga 14: 1.51 -1.57 3.93; Zn 63: -1.17 -0.02 3.97", "about_this_form": ["In r²SCAN this form's highest filled level lies over the conduction edge or within 0.6 eV of it, so in a larger cell the band may take its electrons."], "electrons": "one more than O²⁻, OH⁻, H⁻ and H₂ need", "spin's_spread": {"r²SCAN": 0.109, "LAK": 0.097, "HSE06": 0.076}, "atom_with_the_most_spin_in_its_sphere": {"r²SCAN": "Zn 49", "LAK": "Zn 49", "HSE06": "Zn 49"}, "nuclei,_which_are_any_H_and_the_atoms_with_the_most_spin_or_contact_density": [{"nucleus": "⁶⁷Zn of atom 49", "neighbours": "O at 2.00, 2.00, 2.02 and 2.36 Å; nearest metal Zn at 2.73 Å", "from_the_defect_Å": 2.25, "in_the_perfect_film": "O at 1.97, 1.98, 2.06 and 2.10 Å; nearest metal Zn at 2.79 Å", "moved_from_there_Å": 0.47, "spin_in_s,_p_and_d": {"r²SCAN": "0.043 0.023 0.011", "LAK": "0.044 0.025 0.011", "HSE06": "0.049 0.026 0.011"}, "isotropic_coupling_MHz": {"r²SCAN": 203, "LAK": 200, "HSE06": 220}, "principal_values_MHz": {"r²SCAN": [197, 201, 211], "LAK": [193, 197, 210], "HSE06": [214, 218, 230]}}, {"nucleus": "⁶⁷Zn of atom 30", "neighbours": "O at 1.93, 1.97 and 2.03 Å; nearest metal Zn at 2.78 Å", "from_the_defect_Å": 1.8, "in_the_perfect_film": "O at 1.90, 1.99, 2.01 and 2.09 Å; nearest metal Zn at 2.88 Å", "moved_from_there_Å": 0.4, "spin_in_s,_p_and_d": {"r²SCAN": "0.042 0.023 0.006", "LAK": "0.042 0.024 0.006", "HSE06": "0.047 0.025 0.007"}, "isotropic_coupling_MHz": {"r²SCAN": 197, "LAK": 190, "HSE06": 211}, "principal_values_MHz": {"r²SCAN": [190, 194, 206], "LAK": [183, 186, 201], "HSE06": [204, 207, 222]}}, {"nucleus": "¹⁷O of atom 148", "neighbours_(and_how_many_O_each_metal_has)": "Zn at 1.93 Å (3 O), Zn at 2.04 Å (4 O), Zn at 2.07 Å (4 O), Zn at 2.11 Å (4 O)", "from_the_defect_Å": 2.14, "in_the_perfect_film": "Zn at 1.90 Å (4 O), Zn at 1.92 Å (4 O), Zn at 1.93 Å (4 O)", "moved_from_there_Å": 1.17, "spin_in_s,_p_and_d": {"r²SCAN": "0.010 0.044 0.000", "LAK": "0.010 0.052 0.000", "HSE06": "0.011 0.044 0.000"}, "isotropic_coupling_MHz": {"r²SCAN": -90, "LAK": -91, "HSE06": -97}, "principal_values_MHz": {"r²SCAN": [-80, -81, -108], "LAK": [-82, -82, -109], "HSE06": [-87, -88, -117]}}, {"nucleus": "¹⁷O of atom 101", "neighbours_(and_how_many_O_each_metal_has)": "Ga at 1.86 Å (4 O), Zn at 1.99 Å (3 O), Zn at 2.00 Å (4 O), Zn at 2.03 Å (3 O)", "from_the_defect_Å": 2.91, "in_the_perfect_film": "Ga at 1.84 Å (4 O), Zn at 2.01 Å (3 O), Zn at 2.06 Å (4 O), Zn at 2.09 Å (4 O)", "moved_from_there_Å": 0.19, "spin_in_s,_p_and_d": {"r²SCAN": "0.014 0.035 0.000", "LAK": "0.014 0.040 0.000", "HSE06": "0.016 0.035 0.000"}, "isotropic_coupling_MHz": {"r²SCAN": -137, "LAK": -134, "HSE06": -149}, "principal_values_MHz": {"r²SCAN": [-129, -129, -151], "LAK": [-127, -127, -148], "HSE06": [-142, -142, -165]}}, {"nucleus": "⁶⁹Ga of atom 14", "neighbours": "O at 1.81, 1.83, 1.86 and 1.87 Å; nearest metal Zn at 2.82 Å", "from_the_defect_Å": 4.49, "in_the_perfect_film": "O at 1.82, 1.84, 1.84 and 1.89 Å; nearest metal Zn at 2.84 Å", "moved_from_there_Å": 0.16, "spin_in_s,_p_and_d": {"r²SCAN": "0.005 0.003 0.000", "LAK": "0.004 0.002 0.000", "HSE06": "0.005 0.003 0.000"}, "isotropic_coupling_MHz": {"r²SCAN": 102, "LAK": 90, "HSE06": 93}, "principal_values_MHz": {"r²SCAN": [100, 100, 107], "LAK": [88, 88, 95], "HSE06": [91, 91, 98]}}, {"nucleus": "⁶⁷Zn of atom 63", "neighbours": "O at 1.85, 1.87 and 1.99 Å; nearest metal Zn at 3.08 Å", "from_the_defect_Å": 4.14, "in_the_perfect_film": "O at 1.84, 1.86 and 2.01 Å; nearest metal Ga at 3.08 Å", "moved_from_there_Å": 0.23, "spin_in_s,_p_and_d": {"r²SCAN": "0.005 0.002 0.001", "LAK": "0.004 0.002 0.001", "HSE06": "0.004 0.002 0.001"}, "isotropic_coupling_MHz": {"r²SCAN": 22.2, "LAK": 19.2, "HSE06": 19.9}, "principal_values_MHz": {"r²SCAN": [21.6, 22.1, 22.9], "LAK": [18.6, 19.1, 19.9], "HSE06": [19.3, 19.7, 20.6]}}], "ESR_pattern's_standard_deviation_mT": {"whole": {"r²SCAN": 5.3, "LAK": 4.5, "HSE06": 4.5}, "without_the_nucleus_that_adds_most": {"r²SCAN": 3.4, "LAK": 2.6, "HSE06": 2.5}}, "run_times": ["r²SCAN single point with spin, and hyperfine couplings, in VASP (155 atoms): 1,641 s on 16 vCPUs (AMD EPYC).", "LAK single point with spin, and hyperfine couplings, in VASP (155 atoms): 1,649 s on 16 vCPUs (AMD EPYC).", "HSE06 single point with spin, and hyperfine couplings, in VASP (155 atoms): 4,916 s on 32 vCPUs (Intel Xeon)."]}